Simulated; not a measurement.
{"subject": "Diffusion of one Cu adatom on Rh(111) with a quarter monolayer of N", "series": ["Adatoms on Rh(111) with a quarter monolayer of N, in which the adatom changes", "Cu adatoms on Rh(111), with a quarter monolayer of an adsorbate, in which the adsorbate changes"], "substrate": "The cell has Rh₆₄N₄ and one adatom, in 10.69 × 10.69 Å at 60°, and is 23.3 Å high. It was cut from the fcc crystal (a = 3.780 Å in PBEsol), with close-packed rows along x, and its lowest 32 atoms are held. The added element's arrangement is a chosen model, p(2×2) and begun in the fcc hollows, and wasn't compared with others, such as mixed, clustered or misfitted ones. The clean slab was relaxed in each semilocal method, also from one random shake, which found nothing lower by over 0.02 eV. No other reconstruction was tried, whatever the real face does.", "method": {"PBEsol": "Plane-wave PAW in the DFT code, with a cutoff of 510 eV (the middle of a smooth one), 3 × 3 k-points centred on Γ, Gaussian smearing of 0.15 eV extrapolated to zero, and a dipole correction. Sites and saddles were run without spin, unless a test of each found a lower magnetic state. Each site and saddle is converged to 0.03 eV/Å on DFT's own forces, and each saddle's DFT curvature along its path is negative or nearly zero, unless a doubt says otherwise. Forces had an SCF tolerance of 1e-6 eV an atom, which is looser than the default. Each energy had the default, and the program's search for lower electronic states. In a magnetic slab that search keeps the order of the slab's moments.", "r²SCAN+rVV10": "Converged in the same way at its own lattice constant (+0.2%), with a cutoff of 510 eV. Its points began at PBEsol's, and it had no search of its own for other sites or paths.", "RPBE": "Converged in the same way at its own lattice constant (+1.9%), with a cutoff of 510 eV. Its points began at PBEsol's, and it had no search of its own for other sites or paths.", "search": "The learned potential PET-MAD-S v1.6.0, corrected to this case's 14 PBEsol points, proposed the structures. From 9 unlike places it found 3 sites and traced 4 paths between sites. Exchange with the surface's atoms isn't covered. Every energy here is DFT's, but which sites a saddle joins, and the stability of each point in other directions, rest on that corrected potential.", "left_out": "The energies have no zero-point or thermal part, and no spin–orbit coupling. The cell is neutral, and the surface has no defects but those named."}, "known_errors": ["No measurement on a strained, capped, alloyed or partly covered metal was compared. Against 87 measured barriers on flat faces, mostly of metals, r²SCAN+rVV10's median error is 26% (0.08 eV), more often too high than too low, which misses our mark of 20%. Between cases that share an adatom or a substrate and differ by over 0.1 eV, it has the right order in 169 of 186 pairs, with a mean error of 47% of the mean difference. The measurements have errors too, and those of different laboratories sometimes differ severalfold. On the 67 that all three have, the median errors are 25% in r²SCAN+rVV10, 26% in PBEsol and 19% in RPBE.", "Against 26 measured adsorption energies of metal atoms, nearly all on metals, r²SCAN+rVV10's median error is 26% (0.53 eV; always guessing the measured median gives 15%), and it binds too strongly in 21. That misses our mark of 10%.", "A harder search from other starts, begun on another potential, was made for 24 random cases of this sort. It changed none of 31 barriers by over 0.03 eV, and 2 more had a value in only one of the searches. Rearranged structures are only met by chance, and it met one over 0.1 eV below the usual search's lowest in 1 of those cases. In one its lowest site was 1.6 eV (20%) higher.", "In 15 random cases on flat metals, two more layers with a finer k-mesh and more vacuum changed barriers by a mean of 0.01 eV (2% of their mean size) and at most 0.03 eV, and adsorption energies by a mean of 0.04 eV (1% or less of their mean size) and at most 0.14 eV. In 1 case the larger cell gave no barrier. In one more the two cells' lowest sites were unlike structures, 2.8 eV apart.", "In 11 random cases on flat metals, a wider cell changed barriers by a mean of 0.01 eV (3% of their mean size) and at most 0.07 eV, and adsorption energies by a mean of 0.04 eV (1% of their mean size) and at most 0.11 eV. In one more the two cells' lowest sites were unlike structures, 1.1 eV apart."], "meanings": "An adsorption energy is from the clean slab and the free atom, and is negative where the atom binds. A barrier for hopping is the highest saddle on the lowest route that was found from the adatom's lowest site to a copy of it, less that site's energy. A structure counts as rearranged, and not as a site, if an atom of the slab has left its place, or if the adatom lies over 2 Å below where it would touch the slab from above (by covalent radii). The capping N isn't counted in that height, so a site may lie between the caps or under them. At a site the N may have moved to the next hollow, but not off the slab.", "doubts": ["Some of these results are doubtful; see the notes after them."], "energies_eV": {"barrier for hopping, in the easiest direction": {"PBEsol": 0.269, "r²SCAN+rVV10": 0.254, "RPBE": 0.142}, "adsorption energy": {"PBEsol": -3.257, "r²SCAN+rVV10": -3.296, "RPBE": -2.329}}, "agreement_between_methods": ["The barrier for hopping spans 0.127 eV among these 3 methods, or 57% of their mean size.", "The adsorption energy spans 0.967 eV among these 3 methods, or 33% of their mean size.", "They agree on the sign of each energy that more than one of them gives."], "rates_per_second": {"about": "At 25, 100, 250 and 400 °C, for crossing one copy of that saddle from the site that its barrier counts from, by transition-state theory with no tunnelling or recrossing. Every method takes PBEsol's prefactors, which treat the adatom alone, on a held slab, as a quantum harmonic oscillator. The prefactors haven't been checked against measurements, and an error of 0.1 eV in a barrier changes a rate 49-fold at 25 °C and 5.6-fold at 400 °C.", "hopping, in the easiest direction": {"prefactor": "2.8e12, 2.8e12, 2.8e12, 2.8e12 (from vibrations of 2.1, 4.5 and 6.6 THz at the site, and 3.6 and 6.1 THz across the saddle)", "note": "The barrier is under 3 kT from 400 °C in RPBE. The motion is then no longer by separate hops, and the rate is only a scale.", "PBEsol": "8.0e7, 6.5e8, 7.1e9, 2.7e10", "r²SCAN+rVV10": "1.4e8, 1.0e9, 9.9e9, 3.5e10", "RPBE": "1.1e10, 3.4e10, 1.2e11, 2.4e11", "fastest_over_slowest": "1.4e2, 52, 17, 8.9"}}, "routes_in_PBEsol": {"barrier for hopping, in the easiest direction": "Routes of this height span the whole plane. On the corrected potential one of them has 4 moves, of 1.4, 1.6, 1.6 and 1.4 Å, and advances by (-5.3, 0.0) Å."}, "sites_and_saddles_in_PBEsol": {"lowest site": {"place": "an hcp hollow (above an atom of the second layer)", "nearest_neighbours_A": "1 N at 1.89, 1 Rh at 2.46, 2 Rh at 2.57", "height_over_the_clean_slab's_outermost_atom_A": 0.88, "most_displaced_atom_of_the_slab": "N, by 0.14 Å", "adatom's_Bader_charge_e": 0.46, "adatom's_Hirshfeld_moment_muB": 0.0, "change_in_the_work_function_eV": -0.55, "atoms_around_the_adatom_A": "Cu 0.00 0.00 0.00; N 1.51 -0.87 -0.74; Rh -1.19 0.69 -2.04; Rh 1.53 0.69 -1.94; Rh 0.17 -1.67 -1.94; Rh 0.20 2.96 -1.89; Rh -2.46 -1.65 -1.89; Rh 2.85 -1.64 -1.91; N -3.86 -0.87 -0.88; N -1.18 3.78 -0.88; Rh 0.15 -0.09 -4.18"}, "saddle of the hop": {"energy_over_the_lowest_site_eV": 0.269, "place": "a bridge", "nearest_neighbours_A": "2 Rh at 2.40", "height_over_the_clean_slab's_outermost_atom_A": 0.91, "most_displaced_atom_of_the_slab": "N, by 0.10 Å", "adatom's_Bader_charge_e": 0.31, "adatom's_Hirshfeld_moment_muB": 0.0, "change_in_the_work_function_eV": -0.6, "adatom's_rough_share_of_the_motion_along_the_path": 0.96, "atoms_around_the_adatom_A": "Cu 0.00 0.00 0.00; Rh 0.60 1.24 -1.96; Rh -0.78 -1.15 -1.96; N 1.98 2.02 -0.84; N -0.76 -2.72 -0.84; Rh -2.02 1.16 -1.87; Rh 1.91 -1.10 -2.03; Rh 3.29 1.19 -1.94; Rh 0.61 -3.44 -1.93; N -3.42 1.98 -0.90; Rh -0.75 3.53 -2.06; Rh -3.43 -1.12 -2.06"}}, "clean_surface": {"work_function_eV": {"PBEsol": 5.68, "r²SCAN+rVV10": 5.67, "RPBE": 5.42}, "top_layer's_d_band_centre_from_the_Fermi_level_eV": {"PBEsol": {"Rh": -1.96}}, "largest_Hirshfeld_moment_of_an_atom_muB": {"PBEsol": 0.0, "r²SCAN+rVV10": 0.61, "RPBE": 0.0}}, "free_atom": {"moment_muB": {"PBEsol": 1.0, "r²SCAN+rVV10": 1.0, "RPBE": 1.0}}, "notes_on_the_results": {"doubts": ["The clean slab is magnetic in r²SCAN+rVV10 (up to 0.61 μB on an atom), but not in PBEsol and RPBE. That magnetism may be an error of the functional, which its values then carry."]}, "run_times": ["r²SCAN+rVV10 relaxation of a bulk metal in the DFT code (1 atoms): 9 s on 8 vCPUs (AMD EPYC).", "r²SCAN+rVV10 relaxation of a clean slab (68 atoms): 1,416 s on 16 vCPUs (AMD EPYC).", "PBEsol relaxation of a bulk metal in the DFT code (1 atoms): 8 s on 8 vCPUs (AMD EPYC).", "PBEsol relaxation of a clean slab, 2 runs (68 atoms): 44 to 264 s each on 16 vCPUs (AMD EPYC).", "search for sites and paths on the learned potential PET-MAD-S v1.6.0 (69 atoms): 155 s on 8 vCPUs (AMD EPYC).", "PBEsol single points that steer the search in the DFT code, 3 runs (69 atoms): 42 to 133 s each on 16 vCPUs (AMD EPYC).", "search for sites and paths on the learned potential PET-MAD-S v1.6.0, corrected to the DFT points so far, 3 runs (69 atoms): 129 to 162 s each on 8 vCPUs (AMD EPYC, Intel Xeon).", "PBEsol points that settle a minimum, and its search for lower states, in the DFT code (69 atoms): 570 s on 16 vCPUs (Intel Xeon).", "PBEsol points that settle a saddle, and its search for lower states, in the DFT code, 2 runs (69 atoms): 606 to 610 s each on 16 vCPUs (AMD EPYC, Intel Xeon).", "PBEsol single point of a clean slab, with the search for lower states, in the DFT code (68 atoms): 225 s on 16 vCPUs (AMD EPYC).", "PBEsol states of a free atom in the DFT code (1 atoms): 11 s on 8 vCPUs (AMD EPYC).", "PBEsol single points for the adatom's vibrations in the DFT code, 2 runs (69 atoms): 169 to 181 s each on 16 vCPUs (AMD EPYC).", "r²SCAN+rVV10 single point of a clean slab, with the search for lower states, in the DFT code (68 atoms): 591 s on 16 vCPUs (AMD EPYC).", "r²SCAN+rVV10 states of a free atom in the DFT code (1 atoms): 30 s on 8 vCPUs (AMD EPYC).", "r²SCAN+rVV10 points that settle a minimum, and its search for lower states, in the DFT code (69 atoms): 628 s on 16 vCPUs (Intel Xeon).", "r²SCAN+rVV10 points that settle a saddle, and its search for lower states, in the DFT code, 2 runs (69 atoms): 637 to 712 s each on 16 vCPUs (Intel Xeon).", "RPBE relaxation of a bulk metal in the DFT code (1 atoms): 8 s on 8 vCPUs (AMD EPYC).", "RPBE relaxation of a clean slab, 2 runs (68 atoms): 68 to 377 s each on 16 vCPUs (AMD EPYC).", "RPBE single point of a clean slab, with the search for lower states, in the DFT code (68 atoms): 541 s on 16 vCPUs (AMD EPYC).", "RPBE states of a free atom in the DFT code (1 atoms): 12 s on 8 vCPUs (AMD EPYC).", "RPBE points that settle a minimum, and its search for lower states, in the DFT code (69 atoms): 629 s on 16 vCPUs (Intel Xeon 6975P-C).", "RPBE points that settle a saddle, and its search for lower states, in the DFT code, 2 runs (69 atoms): 392 to 2,070 s each on 16 vCPUs (AMD EPYC, Intel Xeon)."]}